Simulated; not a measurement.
{"formula": "KTl2LaBr6", "space_group": "P2_1/c", "property": "electric field gradients and quadrupole couplings", "method": {"name": "r²SCAN+rVV10", "program": "dft", "known_error": "In our tests on 74 crystals, 83 quadrupole couplings of various elements lay typically 10% from the measured ones, and within 25% four times in five, though small ones can be far off."}, "notes": ["The gradients are for atoms at rest. Vzz is the tensor's principal value of largest size. A coupling is the size of eQVzz/h, for the isotope's tabulated quadrupole moment Q (Stone, IAEA, INDC(NDS)-0833, 2021). A site's number counts its element's sites in the structure's order.", "Spin–orbit coupling is left out, which can move the gradients at and beside Tl. In our tests it moved some heavy elements' by next to nothing, and Bi's in Bi₂Se₃ by over half.", "We haven't compared a gradient at Tl with measurement, so the known error doesn't cover it.", "The remaining notes are on the crystal's structure and ground state.", "Without spin–orbit coupling, the gap in r²SCAN+rVV10 of a halide of Tl or Pb is typically about 10% too narrow.", "With spin–orbit coupling a gap in r²SCAN+rVV10 is usually too narrow, so it needn't be nearer the real one than the gap without."], "caution": "Some of these results are doubtful; see the notes after them.", "values": {"sites": {"K": {"Vzz_1e21_V_per_m2": 0.92, "asymmetry": 0.18, "isotope": "39K", "quadrupole_coupling_size_MHz": 1.34, "highest_NQR_line_MHz": 0.675}, "Tl": {"Vzz_1e21_V_per_m2": 5.56, "asymmetry": 0.61}, "La": {"Vzz_1e21_V_per_m2": 1.26, "asymmetry": 0.72, "isotope": "139La", "quadrupole_coupling_size_MHz": 6.25, "highest_NQR_line_MHz": 1.27}, "Br1": {"Vzz_1e21_V_per_m2": 2.09, "asymmetry": 0.36, "Vzz_axis": "at 22° to its shortest bond (to La)", "isotope": "79Br", "quadrupole_coupling_size_MHz": 15.6, "highest_NQR_line_MHz": 7.98}, "Br2": {"Vzz_1e21_V_per_m2": 6.48, "asymmetry": 0.8, "Vzz_axis": "towards a neighbouring La", "isotope": "79Br", "quadrupole_coupling_size_MHz": 48.3, "highest_NQR_line_MHz": 26.6}, "Br3": {"Vzz_1e21_V_per_m2": -6.12, "asymmetry": 0.63, "Vzz_axis": "at 85° to its shortest bond (to La)", "isotope": "79Br", "quadrupole_coupling_size_MHz": 45.7, "highest_NQR_line_MHz": 24.3}}}, "structure": {"cell": {"a": 7.573, "b": 8.589, "c": 12.952, "beta": 121.29}, "sites": [["K", "2a", 0, 0, 0], ["Tl", "4e", 0.198, 0.0962, 0.74], ["La", "2d", 0.5, 0, 0.5], ["Br", "4e", 0.1229, 0.1667, 0.4465], ["Br", "4e", 0.2701, 0.7052, 0.4232], ["Br", "4e", 0.4122, 0.0614, 0.2548]], "relaxed_in": "r²SCAN+rVV10", "starting_structure": "a calculated one from the Alexandria database"}, "ground_state": {"method": "r²SCAN+rVV10", "program": "dft", "energy_above_hull_meV_per_atom": 54, "magnetic_order": "none"}, "notes_on_the_results": {"notes": ["By Löwdin's projections, Br1's p orbital along the axis of Vzz holds 1.80 electrons, and the two across it 1.82 each on average; Br2's p orbital along the axis of Vzz holds 1.76 electrons, and the two across it 1.85 each on average; Br3's p orbital along the axis of Vzz holds 1.87 electrons, and the two across it 1.78 each on average. These counts move charge from anions to cations, so they compare only between sites with like neighbours, and to about 0.03 electron. In our tests an imbalance of under 0.2 electron followed the gradient poorly.", "Where the asymmetry is near 1, Vzz's sign and axis say little."]}, "run_times": {"this_property": ["r²SCAN+rVV10 single point with electric field gradients (20 atoms, 60 k-points): 17 s on 16 vCPUs (Intel Xeon).", "r²SCAN+rVV10 single point (20 atoms, 60 k-points): 19 s on 16 vCPUs (Intel Xeon).", "Together these used 9.6 vCPU-minutes."]}}